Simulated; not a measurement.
{"formula": "KTlGa2Cl8", "space_group": "R-3", "property": "band gap", "method": {"name": "HSE06, without phonons or spin–orbit coupling, but for the values that name the coupling", "program": "dft", "known_error": "In our tests on ten halides of Tl or Pb, HSE06 without spin–orbit coupling missed the measured gap by 0.3 eV on average, either way."}, "notes": ["HSE06's band edges were sought on its k-mesh, at points where the ground state's bands lie at or near their edges, and where its own levels pointed to a narrower gap. So a place that symmetry doesn't fix is usually taken from those bands, and is only rough.", "The change that spin–orbit coupling makes to the gap is from HSE06 made self-consistent with it.", "In our tests on five halides of Tl or Pb, HSE06's gap with the coupling was 0.4 to 1.0 eV narrower than the measured one.", "Coordinates of k are in the reciprocal axes of the conventional cell."], "values": {"band_gap_eV": 6.16, "gap_type": "indirect", "valence_top_at": "near k = (0.2, 0.4, 1)", "conduction_bottom_at": "Γ", "least_direct_gap_eV": 6.28, "least_direct_gap_at": "Γ", "band_gap_with_spin_orbit_eV": 5.93, "least_direct_gap_with_spin_orbit_eV": 6.0}, "structure": {"cell": {"a": 6.613, "c": 26.874}, "sites": [["K", "3a", 0, 0, 0], ["Tl", "3b", 0, 0, 0.5], ["Ga", "6c", 0, 0, 0.2409], ["Cl", "6c", 0, 0, 0.1601], ["Cl", "18f", -0.0056, 0.3945, 0.935]], "relaxed_in": "r²SCAN+rVV10", "starting_structure": "a calculated one from the Alexandria database"}, "ground_state": {"method": "r²SCAN+rVV10", "program": "dft", "energy_above_hull_meV_per_atom": 7, "band_gap_eV": 5.32, "band_gap_with_spin_orbit_eV": 5.13, "magnetic_order": "none"}, "run_times": {"this_property": ["HSE06 single point with band energies, 2 runs (12 atoms): 18 s (16 k-points, bands at 3 k-points) and 20 s (25 k-points, bands at 4 k-points) on 16 vCPUs (Intel Xeon).", "HSE06+SOC single point with band energies (12 atoms, 16 k-points, bands at 3 k-points): 2.2 min on 16 vCPUs (Intel Xeon).", "Together these used 46 vCPU-minutes."]}}